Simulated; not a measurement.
{"formula": "Ba2YBiO6", "space_group": "R-3", "property": "phonon spectrum", "method": {"name": "harmonic phonons by finite displacements in r²SCAN", "program": "The DFT code for the forces and phonopy 4.13 for the interpolation, with our own scripts for the force constants and sums", "known_error": "In our tests of r²SCAN on insulators without moments, the highest optical frequency at Γ, without any longitudinal shift, was typically 1.3% from the measured one (91 crystals) and the entropy at 298 K 1.2% (62), with nine in ten within about 6 and 4%, but one soft polar mode was 30% too low."}, "notes": ["The force constants are from frozen waves at 4 distinct wavevectors, on a superlattice that is at least 12 Å across.", "The LO–TO splitting is from Born charges and ε∞ found by perturbation theory with r²SCAN.", "The sums over the modes are given whether or not the crystal survives to each temperature, and leave out anharmonicity and thermal expansion.", "An instability between the calculated wavevectors could be missed, as could a weak one to a uniform strain.", "The Debye temperature is that of a Debye spectrum with the same mean frequency, and can lie far from the usual one, which rests on the sound waves.", "Wavevectors q are in the reciprocal axes of the conventional cell.", "The vibrations are calculated without spin–orbit coupling, which can shift them with such heavy atoms.", "The remaining notes are on the crystal's structure and ground state.", "The gap in r²SCAN is typically 20 to 30% too narrow, by our tests."], "caution": "Some of these results are doubtful; see the notes after them.", "structure": {"cell": {"a": 6.09, "c": 14.818}, "sites": [["Ba", "6c", 0, 0, 0.2505], ["Y", "3a", 0, 0, 0], ["Bi", "3b", 0, 0, 0.5], ["O", "18f", 0.011, 0.4622, 0.2479]], "relaxed_in": "r²SCAN", "starting_structure": "a calculated one from the Alexandria database"}, "values": {"has_imaginary_modes": false, "highest_frequency_cm-1": 691, "optical_frequencies_at_gamma_cm-1": [18, 18, 88, 89, 108, 108, 110, 110, 146, 194, 194, 212, 218, 218, 241, 251, 261, 261, 318, 335, 335, 523, 523, 545, 553, 553, 691], "frequencies_at_zone_boundary_cm-1": {"q = (0, 1/2, 1)": [57, 72, 74, 83, 84, 91, 99, 100, 123, 130, 181, 188, 190, 206, 217, 218, 232, 255, 271, 287, 293, 305, 377, 392, 525, 545, 546, 550, 651, 686], "q = (1/2, 0, 1/2)": [65, 68, 75, 76, 82, 88, 107, 113, 131, 132, 151, 166, 178, 205, 214, 221, 226, 252, 268, 286, 292, 310, 376, 380, 501, 506, 556, 559, 665, 685], "q = (0, 0, 3/2)": [80, 80, 81, 81, 83, 83, 129, 129, 129, 129, 148, 174, 205, 214, 214, 221, 221, 222, 289, 289, 308, 308, 354, 361, 506, 506, 559, 559, 663, 684]}, "dispersion_cm-1": {"(ζ, 0, 0)": {"ζ = 0": [0, 0, 0, 18, 18, 88, 89, 108, 108, 110, 129, 146, 194, 195, 212, 218, 238, 241, 251, 261, 318, 335, 335, 374, 523, 523, 545, 553, 652, 691], "ζ = 3/4*": [68, 69, 76, 86, 89, 93, 105, 122, 127, 135, 138, 172, 196, 201, 215, 219, 244, 248, 261, 275, 302, 317, 364, 374, 507, 525, 542, 565, 660, 685], "ζ = 3/2": [57, 72, 74, 83, 84, 91, 99, 100, 123, 130, 181, 188, 190, 206, 217, 218, 232, 255, 271, 287, 293, 305, 377, 392, 525, 545, 546, 550, 651, 686]}, "(ζ, ζ, 0)": {"ζ = 0": [0, 0, 0, 18, 18, 88, 89, 108, 108, 110, 129, 146, 194, 195, 212, 218, 238, 241, 251, 261, 318, 335, 335, 374, 523, 523, 545, 553, 652, 691], "ζ = 1/3*": [65, 70, 75, 77, 84, 88, 109, 117, 130, 139, 152, 178, 184, 198, 220, 225, 233, 266, 274, 278, 290, 303, 381, 383, 507, 535, 544, 557, 662, 683], "ζ = 1/2": [57, 72, 74, 83, 84, 91, 99, 100, 123, 130, 181, 188, 190, 206, 217, 218, 232, 255, 271, 287, 293, 305, 377, 392, 525, 545, 546, 550, 651, 686]}, "(0, 0, ζ)": {"ζ = 0": [0, 0, 0, 18, 18, 88, 108, 108, 110, 110, 123, 146, 194, 194, 218, 218, 233, 249, 261, 261, 318, 335, 335, 348, 523, 523, 553, 553, 648, 691], "ζ = 3/4*": [50, 50, 80, 80, 82, 86, 109, 109, 115, 119, 119, 161, 205, 205, 221, 222, 222, 238, 266, 266, 328, 328, 336, 356, 513, 513, 557, 557, 654, 689], "ζ = 3/2": [80, 80, 81, 81, 83, 83, 129, 129, 129, 129, 148, 174, 205, 214, 214, 221, 221, 222, 289, 289, 308, 308, 354, 361, 506, 506, 559, 559, 663, 684]}}, "density_of_states": {"bin_width_cm-1": 40, "percent_of_modes": [0, 11, 16, 9, 8, 12, 9, 7, 2, 6, 0, 0, 4, 9, 1, 0, 3, 3]}, "mean_frequency_cm-1": 265, "mean_frequency_by_element_cm-1": {"Ba": 93, "Y": 205, "Bi": 169, "O": 348}, "debye_temperature_of_the_mean_frequency_K": 508, "widest_gap_cm-1": 109, "branch_groups": [{"branches": 24, "range_cm-1": [0, 392], "kinetic_energy_percent": {"O": 51, "Ba": 25, "Y": 12, "Bi": 12}}, {"branches": 4, "range_cm-1": [501, 565], "kinetic_energy_percent": {"O": 98}}, {"branches": 1, "range_cm-1": [648, 665], "kinetic_energy_percent": {"O": 97}}, {"branches": 1, "range_cm-1": [682, 691], "kinetic_energy_percent": {"O": 98}}], "zero_point_energy_meV_per_atom": 49.3, "vibrational_free_energy_meV_per_atom": {"50 K": 49, "100 K": 46, "200 K": 31, "298 K": 7, "600 K": -105, "1000 K": -311}, "vibrational_entropy_J_per_K_mol_atoms": {"50 K": 2.9, "100 K": 8.8, "200 K": 19.3, "298 K": 27.2, "600 K": 43.0, "1000 K": 55.4}, "isochoric_heat_capacity_J_per_K_mol_atoms": {"50 K": 5.6, "100 K": 11.8, "200 K": 18.3, "298 K": 21.1, "600 K": 23.8, "1000 K": 24.5}, "isochoric_specific_heat_at_298_K_J_per_g_K": 0.316, "mean_on_site_force_constant_N_per_m": {"Ba": 86, "Y": 251, "Bi": 490, "O": 145}, "rms_displacement_along_one_axis_at_298_K_Å": null, "rms_displacement_along_one_axis_at_0_K_Å": null, "rms_displacement_by_axis_at_298_K_Å": null}, "ground_state": {"method": "r²SCAN", "program": "dft", "energy_above_hull_meV_per_atom": 0, "magnetic_order": "none"}, "notes_on_the_results": {"notes": ["No mode is imaginary at the wavevectors that were calculated. Between them the interpolation dips to 13i cm⁻¹ in a few modes, which is probably its own error.", "The optical frequencies at Γ are without the shift of the longitudinal modes, which takes none above the highest.", "The zone's boundary is listed only where a wave doubles the cell. The softest mode there has 59% of its kinetic energy on Ba and 41% on O. O moves furthest.", "The displacements are unsettled and may be far off, and the sums at 50 to 200 K are less sure than the rest, since they rest on the longest waves, which the interpolation makes too soft.", "The dispersion's lines are in the reciprocal axes of the conventional cell, and run from Γ up to the wave that doubles the primitive cell. A point with * is interpolated, which is least sure for the lowest branches, and can make a real mode imaginary. At ζ = 0 the longitudinal modes have their shift for that direction. Here the interpolation may well make the lowest modes too soft."]}, "run_times": {"this_property": ["r²SCAN single point, 13 runs (10 atoms, 128 k-points): 10 to 29 s each on 4 vCPUs (AMD EPYC), summing to 5.4 min.", "r²SCAN single point, 38 runs (20 atoms, 64 k-points): 10 to 16 s each on 16 vCPUs (AMD EPYC), summing to 8.0 min.", "r²SCAN DFPT permittivity and Born charges with their ground state (10 atoms, 98 k-points, further k-points of its own for the field's response): 10 s on 16 vCPUs (AMD EPYC).", "phonopy, phonon spectrum and thermal properties from given force constants (10 atoms): 3 s on 4 vCPUs (AMD EPYC).", "phonopy, phonon density of states from given force constants (10 atoms): 2 s on 4 vCPUs (AMD EPYC).", "phonopy, phonon dispersion from given force constants (10 atoms): 1 s on 4 vCPUs (AMD EPYC).", "Together these used 2.5 vCPU-hours."]}}